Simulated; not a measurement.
{"formula": "Rb2PuF6", "space_group": "P-3m1", "property": "magnetic ground state among collinear orders", "method": {"name": "r²SCAN", "program": "dft", "known_error": "On compounds of Ce, Yb and the actinides in our tests, it told rightly whether a magnet has a net moment or is an antiferromagnet in 29 of 41, and gave moments to 30 of 43 that have no magnetic order."}, "notes": ["The moments are spins alone, and a site's is that within a sphere whose radius is about 0.4 of its atom's shortest bond.", "The values with spin–orbit coupling rest on a further run, with no atom moved and the spins started along c. All the others leave it out. A small change in an actinide's spin doesn't show that the coupling matters little.", "A partly filled 5f shell has several states in r²SCAN, and a calculation can end in one that is up to 0.1 eV per atom above the lowest, with another gap and another ranking of the magnetic orders.", "The moments on plutonium are the spins alone, without the orbital moment, which opposes the spin and is usually as large or larger. The real moments on plutonium, and their order, may be quite different, or they may vanish.", "r²SCAN puts the filled 5f levels of plutonium too high and the empty ones too low, so the real gap may be much wider than r²SCAN's, as it was by 1.5 to 2 eV in our tests of three dioxides.", "With spin–orbit coupling a gap in r²SCAN is usually too narrow, so it needn't be nearer the real one than the gap without."], "caution": "Some of these results are doubtful; see the notes after them.", "structure": {"cell": {"a": 6.39, "c": 4.667}, "sites": [["Rb", "2d", "1/3", "2/3", 0.2916], ["Pu", "1a", 0, 0, 0], ["F", "6i", 0.1669, 0.8331, 0.7618]], "relaxed_in": "r²SCAN", "starting_structure": "a calculated one from the Open Quantum Materials Database"}, "values": {"magnetic_order": "ferromagnetic", "kind_of_order_is_decided_in_this_method": false, "net_moment_μB_per_formula_unit": 4.0, "magnetisation_T": 0.28, "site_moments_μB": {"Pu": 3.5}, "with_spin_orbit": {"sizes_of_spin_moments_μB": {"Pu": 3.35}, "net_spin_moment_μB_per_formula_unit": 3.86}, "without_it_on_the_same_k_points": {"sizes_of_spin_moments_μB": {"Pu": 3.5}, "net_spin_moment_μB_per_formula_unit": 4.0}, "list_of_orders_from_another_structure_or_filling": [{"order": "spins opposed in all of the Pu–Pu pairs at 4.66 Å and 2/3 at 6.38 Å", "energy_meV_per_magnetic_atom": -95}, {"order": "spins opposed in none of the Pu–Pu pairs at 4.66 Å and 2/3 at 6.38 Å", "energy_meV_per_magnetic_atom": -95}, {"order": "spins opposed in half of the Pu–Pu pairs at 4.66 Å and 2/3 at 6.38 Å", "energy_meV_per_magnetic_atom": 0.0}, {"order": "parallel spins", "energy_meV_per_magnetic_atom": 0}]}, "ground_state": {"method": "r²SCAN", "program": "dft", "energy_above_hull_meV_per_atom": 43}, "notes_on_the_results": {"notes": ["By their coarse meshes of k-points, the list's energies can be several meV off.", "The crystal lies 43 meV per atom above another structure of this formula, one built by analogy with a form of Rb₂UF₆, in space group Cmcm.", "The magnetic order is undecided, since the lowest states are too close to rank with confidence. One of them has opposed spins and no net moment, and the values are for another.", "This is the lowest state found from five collinear starts. The list's distances and energies, per Pu, are from rougher runs with fewer k-points, on the structure to which parallel spins first relaxed. With the two compared states relaxed and with the full k-points, the best other state lies 0.1 meV per Pu higher. The list leaves out further states, from 0.0 up.", "Parallel spins gain 110 meV per Pu by a distortion that changes the crystal's symmetry, to which an opposed order led, and the comparison allows for that. Much of that gain may come from another filling of the f orbitals, and not from the atoms' moves.", "A distortion to a lower symmetry strains the crystal by up to 0.7% and shifts atoms by up to 0.04 Å, which is averaged out in the structure that is given.", "The list is from before parallel spins gained 110 meV per Pu, so its differences hold much of that gain, and aren't couplings of the spins.", "A run with spin–orbit coupling can settle in several states, so it was started both afresh and from the saved density of a run without the coupling. The start from the density gives the values with the coupling, since it ended 75 meV per Pu atom below the fresh start, which had a gap of 1.56 eV. These starts can't rule out a still lower state. Each run that read the density was on the DFT code, and its time includes a repeat of the run that saved it."]}}